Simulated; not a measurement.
{"formula": "Na2Cu2S3", "space_group": "C2/m", "property": "relaxed structure and formation energy", "method": {"name": "r²SCAN", "program": "dft", "known_error": "On compounds other than oxides and halides in our tests, it missed measured formation enthalpies by 0.06 eV per atom and volumes by 1.6% on average. Its competing phases and elements may have used any of our builds. Put on one zero, their energies agreed within 0.13 meV per atom in nine of ten, but about one magnetic run in fifty ended in another state."}, "notes": ["A learned potential took the relaxation's first steps, and DFT finished it. No distortion of lower symmetry was looked for, except any that an order of spins or orbitals brings, so the crystal may be unstable against one.", "The hull is built from a list of measured and predicted phases of these elements, in the same method. Most of those were relaxed by a learned potential and then loosely by DFT, which in a few left the potential's cell as it was.", "In our tests the cohesive energies of 22 transition metals missed by 0.4 eV per atom on average, and a compound carries its elements' errors in proportion.", "The states at the Fermi level are averaged over about 0.1 eV.", "A label such as Na1 counts that element's sites, in the structure's order.", "The formation energy is relative to bcc Na, fcc Cu and orthorhombic S₈.", "Our list of phases has no other structure of this formula, so none was compared."], "structure": {"cell": {"a": 14.978, "b": 3.823, "c": 10.699, "beta": 124.83}, "sites": [["Na", "4i", 0.123, 0, 0.4695], ["Na", "4i", 0.2334, 0, 0.837], ["Cu", "4i", 0.0869, 0, 0.1516], ["Cu", "4i", 0.4664, 0, 0.1921], ["S", "4i", 0.1065, 0, 0.9526], ["S", "4i", 0.3473, 0, 0.7048], ["S", "4i", 0.435, 0, 0.3806]], "relaxed_in": "r²SCAN", "before_relaxation": {"source": "a calculated one from the Alexandria database", "space_group": "C2/m", "cell": {"a": 15.151, "b": 3.85, "c": 10.785, "beta": 124.71}, "sites": [["Na", "4i", 0.1237, 0, 0.4695], ["Na", "4i", 0.2344, 0, 0.8394], ["Cu", "4i", 0.0884, 0, 0.1518], ["Cu", "4i", 0.4683, 0, 0.194], ["S", "4i", 0.105, 0, 0.9506], ["S", "4i", 0.3465, 0, 0.705], ["S", "4i", 0.4361, 0, 0.3814]]}}, "values": {"formation_energy_eV_per_atom": -0.724, "energy_above_hull_meV_per_atom": 23, "cohesive_energy_eV_per_atom": 3.41, "band_gap_eV": 0.0, "states_at_fermi_level_per_eV_per_atom": 0.59, "unenhanced_sommerfeld_coefficient_mJ_per_K2_per_mol_of_atoms": 1.38, "density_g_per_cm3": 3.56, "volume_Å3_per_atom": 17.96, "magnetic_order": "none", "dimensions_of_bonding": 3, "is_polar": false, "nearest_neighbours_Å": {"S–S": 2.15, "Cu–S": 2.29, "Na–S": 2.77}, "neighbours": {"Na1": "7 S at 2.82 to 3.07 Å", "Na2": "6 S at 2.77 to 2.95 Å [NaS₆ octahedron, angles 81 to 98°]", "Cu1": "4 S (2 at 2.29, 1 at 2.31 and 1 at 2.44 Å) and 3 Cu (1 at 2.77 and 2 at 2.83 Å) [CuS₄ tetrahedron, angles 105 to 113°]", "Cu2": "4 S (2 at 2.30, 1 at 2.32 and 1 at 2.34 Å) and 2 Cu at 2.83 Å [CuS₄ tetrahedron]", "S1": "4 Cu (2 at 2.30, 1 at 2.31 and 1 at 2.44 Å) and 3 Na (1 at 2.80 and 2 at 2.88 Å)", "S2": "3 Cu (2 at 2.29 and 1 at 2.34 Å) and 4 Na (1 at 2.77, 1 at 2.82 and 2 at 2.88 Å)", "S3": "1 S at 2.15 Å, 1 Cu at 2.32 Å (S–S–Cu 122°) and 6 Na (2 at 2.93, 2 at 2.95 and 2 at 3.07 Å)"}, "shortest_distances_of_other_pairs_Å": {"Na–Cu": 3.12, "Na–Na": 3.28}, "lowest_mixture_of_other_formulas": [{"formula": "NaCu2S2", "space_group": "P-3m1", "share_of_atoms": 0.714, "formation_energy_eV_per_atom": -0.643, "structure_is_from": "Alexandria"}, {"formula": "Na2S2", "space_group": "P6_3/mmc", "share_of_atoms": 0.286, "formation_energy_eV_per_atom": -1.007, "structure_is_from": "the Materials Project"}], "energy_above_that_mixture_meV_per_atom": 23}, "notes_on_the_results": {"notes": ["Through its 7 S, Na1 shares faces with 4 Na, edges with 5 Na and 3 Cu, and corners with 6 Na and 7 Cu. Through its 6 S, Na2 shares a face with 1 Na, edges with 5 Na and 5 Cu, and corners with 6 Na (Na–S–Na 118 to 150°) and 7 Cu. Through its 4 S, Cu1 shares edges with 3 Na and 3 Cu, and corners with 8 Na and 4 Cu (Cu–S–Cu 111 to 113°). Through its 4 S, Cu2 shares edges with 5 Na and 2 Cu, and corners with 6 Na and 4 Cu (Cu–S–Cu 111 to 112°).", "The relaxed crystal is itself among the listed phases, one from Alexandria.", "No lower state came from starting with parallel or opposed spins."]}, "run_times": {"relaxation_and_ground_state": ["The learned potential PET-MAD, first guess at the structure, which DFT may not use (14 atoms): 11 s on 4 vCPUs (AMD EPYC).", "r²SCAN single point, 4 runs (14 atoms): from 18 s (160 k-points, light settings) to 30 s (135 k-points, light settings) on 4 vCPUs (Intel Xeon), summing to 94 s.", "r²SCAN single point, 9 runs: from 5 s (14 atoms, 135 k-points, spin-polarised, light settings) to 50 s (28 atoms, 72 k-points, spin-polarised, light settings) on 16 vCPUs, summing to 2.6 min.", "r²SCAN relaxation (14 atoms, 180 k-points, 7 steps): 11 s on 16 vCPUs (AMD EPYC).", "r²SCAN single point with band energies (14 atoms, 200 k-points, bands at 270 k-points): 21 s on 16 vCPUs (Intel Xeon).", "Together these used 58 vCPU-minutes."]}}